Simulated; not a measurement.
{"formula": "Sc3Co2In4", "space_group": "P-6", "property": "phonon-limited electrical resistivity", "method": {"name": "An attempt at harmonic phonons and their coupling to each spin's electrons by linear response in PBEsol, without spin–orbit coupling, and then at the Boltzmann equation with the spins held as they came out, whose result our own script scales to the converged plasma energies", "program": "dft"}, "notes": ["Magnons and disorder of the spins are left out. They add to the resistivity and mix the two spins' currents, the more so the nearer the ordering temperature is, which isn't calculated here.", "These numbers are for spins that are held in order, which can itself make directions differ. If the real crystal orders only below 300 K, or not at all, then at 300 K its current isn't polarised, and any disordered moments may scatter more than the phonons do.", "It's in PBEsol since we don't run r²SCAN's linear response on magnets.", "The remaining notes are on the crystal's structure and ground state.", "r²SCAN puts the magnetic metals Cr, Fe and Co too low in energy beside many of their compounds, so one that has been made can seem unstable, most of all where that element is among its competing phases.", "r²SCAN can give a metal moments that are too large, or that the real one lacks, and can choose the wrong order."], "caution": "Some of these results are doubtful; see the notes after them.", "values": {"resistivity_300K_microohm_cm": null}, "structure": {"cell": {"a": 7.7, "c": 3.357}, "sites": [["Sc", "3j", 0.0436, 0.416, 0], ["Co", "1a", 0, 0, 0], ["Co", "1d", "1/3", "2/3", 0.5], ["In", "1f", "2/3", "1/3", 0.5], ["In", "3k", 0.2629, 0.2622, 0.5]], "relaxed_in": "r²SCAN", "starting_structure": "a calculated one, made by putting other elements into a structure from the Materials Project or the Crystallography Open Database and relaxing it with the learned potential PET-OMat"}, "ground_state": {"method": "r²SCAN", "program": "dft", "energy_above_hull_meV_per_atom": 14, "magnetic_order": "ferrimagnetic", "kind_of_order_is_decided_in_this_method": false}, "notes_on_the_results": {"notes": ["No value is given. PBEsol loses or turns 73% of its moments, so the response would be of another state than the ground state's. Either state may be the real one.", "The run's numbers follow all the same. They may be far off.", "The DFT code relaxed the crystal again in PBEsol, starting from the ground state's magnetic order, where its volume is 3.2% smaller. The moments within its atoms' spheres are 76% below the ground state's, and its net moment is 0.52 μB per formula unit, against the ground state's 0.66. Linear response gave its harmonic phonons and their coupling to each spin's electrons, on a mesh that stands for a supercell 13 Å wide.", "With the spins held as they came out, the Boltzmann equation gives a perfect crystal 41.9 μΩ cm from phonons at 300 K, as the inverse of its mean conductivity. It is 102 in the plane of a and b, and 19.3 along c. The mean free path, weighted by the current, is 6.59 nm.", "Carriers, in PBEsol: those of the majority spin have a plasma energy of 2.05 eV and 0.23 states per eV per atom, with λ = 0.25 and λ_tr = 0.28. Those of the minority have a plasma energy of 1.68 eV and 0.29 states per eV per atom, with λ = 0.28 and λ_tr = 0.28. λ_tr counts each collision by how much it turns the current.", "By Ziman's formula, each spin's conductivity goes as its plasma energy squared over λ_tr. If only phonons scatter, and no collision flips a spin, the current's spin polarisation is then +19% in the mean over directions, and runs from +2% to +26% with the direction.", "By Drude's formula, the resistivity is scaled from the plasma energies on the Fermi surface's mesh to the converged ones. On half as many points along each axis of that mesh, it differs by up to 14%. For any spin that carries much of the current, the full mesh's density of states is within 3% of the converged one. The phonons' own mesh wasn't refined.", "The remaining notes are on the crystal's structure and ground state.", "The magnetic order is undecided, since the lowest states are too close to rank with confidence."], "on_the_method": {"known_error": "It leaves out magnons and disorder of the spins, and in our tests it gave 0.24 to 0.79 times the measured resistivities of seven magnets that are ordered at 300 K, and Fe's current a polarisation of 21%, against 77% measured in a film (arXiv:2412.20531). Those runs had passed the checks that this one failed."}}, "run_times": {"this_property": ["PBEsol single point, 2 runs (9 atoms, spin-polarised): 13 s (63 k-points) and 61 s (735 k-points) on 4 vCPUs (Intel Xeon).", "PBEsol relaxation (9 atoms, 275 k-points, spin-polarised, 5 steps): 18 s on 16 vCPUs (Intel Xeon).", "PBEsol DFPT electron–phonon coupling with its ground state and Boltzmann resistivity (9 atoms, 432 k-points, 16-point q-mesh, 5,488-point fine k- and q-mesh, spin-polarised): 88 min on 60 vCPUs (Intel Xeon).", "Together these used 88 vCPU-hours."]}}